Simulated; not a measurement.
{"material": "amorphous Ga₁₉Si₁₁Te₅₁Se₁₉", "nominal_atomic_percent": {"Ga": 19.0, "Se": 19.0, "Si": 11.0, "Te": 51.0}, "how_its_cells_were_made": "A learned potential (a NEP) cooled 6 melts of about 100 atoms (starting temperature 1200 K) at 0.7 K/ps, under 0.3 GPa, and another, PET-MAD, annealed them. VASP, in r²SCAN+rVV10 without spin, then relaxed each glass's atoms and volume at 0 K. The melts were cooled under a load, which was chosen to bring six trial glasses near their measured densities. So fast a quench leaves more disorder than a real glass has, and the composition may really crystallise or unmix.", "cell": "Number 2 of 6. One cell's values scatter about the glass's.", "atoms_in_the_cell": {"Ga": 20, "Se": 19, "Si": 11, "Te": 52}, "structure": {"method": "A learned potential's quench, last relaxed in r²SCAN+rVV10 by our DFT code.", "cubic_cell_side_angstrom": 15.076, "positions_angstrom": {"Ga": [[6.59, 0.1, 11.94], [12.16, 10.66, 10.06], [11.54, 3.83, 6.21], [10.14, 14.27, 14.81], [1.3, 12.91, 6.58], [7.81, 11.04, 14.16], [9.52, 13.57, 11.15], [3.26, 7.69, 10.04], [14.06, 2.26, 8.74], [1.24, 0.01, 4.1], [7.83, 12.64, 2.16], [3.72, 10.97, 11.78], [12.27, 4.38, 12.15], [8.99, 2.69, 13.55], [2.7, 2.49, 9.0], [8.66, 5.59, 7.28], [4.48, 10.44, 0.9], [12.16, 1.12, 12.09], [5.19, 13.68, 5.75], [5.35, 5.21, 9.19]], "Se": [[1.66, 0.65, 13.44], [11.41, 14.02, 12.74], [8.97, 7.1, 5.38], [8.11, 0.18, 10.18], [10.99, 5.15, 8.09], [14.28, 1.24, 4.39], [0.64, 12.67, 4.14], [14.54, 14.03, 7.64], [5.37, 8.84, 2.47], [2.46, 0.2, 9.8], [0.77, 4.05, 2.33], [13.22, 10.58, 12.22], [4.96, 1.86, 12.26], [5.47, 12.76, 7.98], [6.1, 12.21, 0.44], [2.38, 0.63, 2.1], [14.15, 0.64, 10.64], [14.21, 10.6, 8.79], [1.49, 11.81, 11.66]], "Si": [[3.34, 0.33, 11.86], [0.3, 1.94, 12.18], [2.72, 2.83, 2.44], [13.35, 14.99, 5.98], [1.67, 6.17, 2.15], [4.55, 10.74, 7.68], [9.15, 5.48, 15.03], [9.66, 5.77, 3.73], [5.9, 10.25, 4.17], [13.49, 12.5, 3.41], [15.04, 10.28, 10.87]], "Te": [[0.91, 7.95, 11.14], [2.0, 11.14, 1.3], [10.64, 8.68, 9.41], [11.21, 13.04, 9.18], [10.35, 2.78, 11.21], [7.49, 6.62, 9.28], [12.77, 7.43, 6.76], [4.31, 5.91, 4.86], [1.81, 7.3, 4.44], [4.69, 13.36, 12.57], [8.0, 6.44, 1.99], [13.83, 4.63, 9.94], [11.74, 13.3, 5.01], [10.55, 3.45, 0.44], [3.96, 3.15, 4.64], [8.22, 11.43, 11.65], [5.08, 9.63, 9.95], [2.88, 14.99, 6.2], [7.84, 0.44, 14.31], [11.99, 6.17, 2.76], [1.34, 4.06, 11.15], [0.91, 2.94, 7.19], [4.28, 9.04, 13.71], [7.4, 14.94, 5.42], [11.61, 0.37, 1.54], [5.86, 8.99, 6.36], [13.01, 10.07, 2.91], [13.63, 13.64, 1.14], [7.54, 3.41, 6.36], [7.37, 0.09, 2.7], [4.28, 5.78, 11.52], [0.06, 7.13, 0.49], [7.06, 8.56, 13.74], [14.37, 9.17, 5.14], [7.49, 4.8, 13.29], [5.31, 2.68, 8.62], [8.28, 10.97, 4.05], [4.27, 12.1, 3.95], [13.45, 5.28, 5.03], [1.04, 9.51, 14.41], [10.19, 9.89, 6.97], [4.17, 6.01, 1.48], [3.28, 6.17, 7.78], [10.63, 7.51, 14.73], [9.89, 11.81, 0.59], [4.17, 3.46, 0.48], [8.95, 12.15, 7.84], [12.2, 6.92, 12.52], [11.88, 1.48, 7.42], [13.56, 2.65, 13.83], [2.07, 10.59, 7.44], [9.66, 3.28, 4.44]]}}, "density": {"method": "The volume that VASP's r²SCAN+rVV10 gave after the learned potential's quench.", "known_error": "It was about 4% under the measured density in 32 chalcogenide glasses and films.", "g_per_cm3": 4.77}, "thermal_conductivity": {"method": "Calculated by the harmonic theory of Allen and Feldman, in r²SCAN+rVV10 without spin, by our plane-wave PAW DFT code. That relaxed the cell's atoms again at its volume, to 0.003 eV/Å, and found its force constants by perturbation theory, at 420 eV and Γ. They were interpolated to 4×4×4 wavevectors, with the long-ranged forces of the Born charges. A mode's diffusivity sums its couplings to the others by the heat flux, and we gave that sum's delta function a Gaussian's standard deviation of 0.34 meV, which is four spacings of the lower half of the modes. The modes have Bose–Einstein statistics, and the structure is frozen at every temperature. Anharmonicity, the long free paths of sound waves, any electrons' heat and a film's interfaces are left out.", "known_error": "It usually reads low, and it failed its check on changes. For about 35 chalcogenide glasses and films at room temperature, it gave a median of about 0.75 of the measured value, and 0.6 to 1.15 for eight in ten. Most bulk selenides read about 0.7, as did Ge₂Sb₂Te₅, the best-measured film, while one laboratory's films and two Te-rich glasses mostly read high. It followed the changes among bulk Ge–Ga–Se glasses, but among like tellurides it did worse than assuming none. Other temperatures are unchecked, and many such glasses soften or crystallise below 600 K.", "at_300_k_w_per_m_k": 0.119, "along_x_y_and_z_at_300_k_w_per_m_k": [0.137, 0.107, 0.113], "by_temperature_w_per_m_k": {"100 K": 0.11, "150 K": 0.115, "200 K": 0.117, "250 K": 0.118, "300 K": 0.119, "400 K": 0.119, "500 K": 0.12, "600 K": 0.12}}, "dielectric_response": {"method": "Perturbation theory in r²SCAN+rVV10 by our DFT code, on one shifted k-point, with the ions' part from the harmonic modes at Γ. One soft mode can dominate that part in a cell.", "known_error": "These weren't checked against measurements, and defect levels in a quenched cell's gap can inflate them. In 99 chalcogenide cells the electronic constant was a median 6% above that of a method in VASP, and the static one 9%. In this cell, the program warned that the k-points may be too few for this response.", "electronic_dielectric_constant": 9.08, "static_dielectric_constant": 16.4, "mean_born_charges_e": {"Ga": 2.36, "Se": -1.84, "Si": 2.15, "Te": -0.69}}, "run_times": ["r²SCAN+rVV10 relaxation, perturbation theory with a field and Allen–Feldman sums in our DFT code (102 atoms): 3,968 s on 16 vCPUs (AMD EPYC)."]}